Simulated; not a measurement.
{"formula": "Rb2AuH", "space_group": "Cmcm", "property": "Bader charges", "method": {"name": "r²SCAN+rVV10, with Bader's analysis of the density", "program": "our DFT code", "known_error": "In our tests on over 100 crystals, our DFT code's and VASP's mean charges of an element differed by 0.01 e in the median, and by about 0.3 e at most, in perchlorates, where our DFT code's match a calculation with all the electrons."}, "notes": ["A Bader charge is not an oxidation state: in a salt it's usually smaller, and in an alloy it also counts how the atoms share the space.", "Our own script averages the atoms' charges, and gives any maximum of the density on a bond between two like atoms of a non-metal or metalloid to those atoms.", "The values leave out spin–orbit coupling."], "caution": "The crystal's structure or ground state is in some doubt; see the notes after the results.", "structure": {"cell": {"a": 4.561, "b": 24.246, "c": 4.61}, "sites": [["Rb", "4c", 0, 0.074, 0.25], ["Rb", "4c", 0, 0.3108, 0.25], ["Au", "4c", 0, 0.4643, 0.25], ["H", "4c", 0, 0.1926, 0.25]], "relaxed_in": "r²SCAN+rVV10", "starting_structure": "a calculated one from the Alexandria database"}, "values": {"mean_charges_e": {"Rb": 0.77, "Au": -0.75, "H": -0.78}, "mean_basin_volumes_Å3": {"Rb": 31.7, "Au": 38.5, "H": 25.2}}, "ground_state": {"method": "r²SCAN+rVV10", "program": "our DFT code", "energy_above_hull_meV_per_atom": 30, "magnetic_order": "none"}, "notes_on_the_results": {"notes": ["The remaining notes are on the crystal's structure and ground state.", "At its size, the gap in r²SCAN+rVV10 is typically 20 to 40% too narrow, by our tests, and can be under half the real one."]}, "run_times": {"this_property": ["Our DFT code, r²SCAN+rVV10 single point with Bader charges (8 atoms, 160 k-points): 41 s on 4 vCPUs (Intel Xeon)."]}}